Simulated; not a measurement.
{"formula": "Sr2Pd6InP", "space_group": "Pmmn", "property": "electric field gradients and quadrupole couplings", "method": {"name": "r²SCAN", "program": "dft", "known_error": "In our tests on 74 crystals, 83 quadrupole couplings of various elements lay typically 10% from the measured ones, and within 25% four times in five, though small ones can be far off."}, "notes": ["The gradients are for atoms at rest. Vzz is the tensor's principal value of largest size. A coupling is the size of eQVzz/h, for the isotope's tabulated quadrupole moment Q (Stone, IAEA, INDC(NDS)-0833, 2021). A site's number counts its element's sites in the structure's order.", "Spin–orbit coupling is left out, which can move the gradients at and beside In. In our tests it moved some heavy elements' by next to nothing, and Bi's in Bi₂Se₃ by over half."], "caution": "Some of these results are doubtful; see the notes after them.", "structure": {"origin_choice": 2, "cell": {"a": 5.758, "b": 8.89, "c": 8.147}, "sites": [["Sr", "4e", 0.25, 0.5178, 0.2227], ["Pd", "4e", 0.25, 0.5035, 0.6076], ["Pd", "4f", 0.002, 0.25, 0.0639], ["Pd", "4f", 0.0138, 0.25, 0.4987], ["In", "2a", 0.25, 0.25, 0.7904], ["P", "2b", 0.25, 0.75, 0.7176]], "relaxed_in": "r²SCAN", "starting_structure": "a calculated one from the Alexandria database"}, "values": {"sites": {"Sr": {"Vzz_1e21_V_per_m2": 0.29, "asymmetry": 0.69, "isotope": "87Sr", "quadrupole_coupling_size_MHz": 2.14, "highest_NQR_line_MHz": 0.343}, "Pd1": {"Vzz_1e21_V_per_m2": null}, "Pd2": {"Vzz_1e21_V_per_m2": null}, "Pd3": {"Vzz_1e21_V_per_m2": null}, "In": {"Vzz_1e21_V_per_m2": -25.0, "asymmetry": 0.01, "Vzz_axis": "along c", "isotope": "115In", "quadrupole_coupling_size_MHz": 468, "highest_NQR_line_MHz": 77.9}, "P": {"Vzz_1e21_V_per_m2": 1.77, "asymmetry": 0.93}}}, "ground_state": {"method": "r²SCAN", "program": "dft", "energy_above_hull_meV_per_atom": 69, "magnetic_order": "none"}, "notes_on_the_results": {"notes": ["In 10²¹ V/m², Vzz comes out as −8.66 (asymmetry 0.60) at Pd1, −12.5 (asymmetry 0.35) at Pd2 and +6.67 (asymmetry 0.48) at Pd3. That isn't given as a value, since it's what is left of large parts that cancel, on which our codes have disagreed.", "By Löwdin's projections, In's p orbital along the axis of Vzz holds 0.98 electrons, and the two across it 0.65 each on average. These counts move charge from anions to cations, so they compare only between sites with like neighbours, and to about 0.03 electron. In our tests such counts followed large changes of a gradient, but not always those of about 10%.", "At Sr and P, a coarser mesh of k-points may change the gradient by up to a quarter, or by 0.04 × 10²¹ V/m² where it is small.", "Where the asymmetry is near 1, Vzz's sign and axis say little."]}, "run_times": {"this_property": ["r²SCAN single point with electric field gradients, 2 runs (20 atoms): 29 s (210 k-points) and 43 s (480 k-points) on 16 vCPUs (Intel Xeon).", "r²SCAN single point (20 atoms, 210 k-points): 40 s on 16 vCPUs (Intel Xeon).", "Together these used 30 vCPU-minutes."]}}